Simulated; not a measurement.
{"formula": "NiIn(BO3)2", "space_group": "P-1", "property": "electric field gradients and quadrupole couplings", "method": {"name": "r²SCAN+U (U = 2.4 eV on Ni)", "program": "our DFT code", "known_error": "In our tests on 74 crystals, none a known magnet or with a U, 83 quadrupole couplings lay typically 10% from the measured ones, but small ones can be far off, and in four salts with nearly degenerate d orbitals Fe's Mössbauer splittings were mostly 1.6 to 3 times too large."}, "notes": ["The gradients are for atoms at rest. Vzz is the tensor's principal value of largest size. A coupling is the size of eQVzz/h, for the isotope's tabulated quadrupole moment Q (Stone, IAEA, INDC(NDS)-0833, 2021). A site's number counts its element's sites in the structure's order.", "Spin–orbit coupling is left out, which can move the gradients at and beside In. In our tests it moved some heavy elements' by next to nothing, and Bi's in Bi₂Se₃ by over half.", "The gradient at Ni is less sure than the known error says. In our repeats of gradients over 0.3 × 10²¹ V/m² that passed our other checks, our DFT code's and VASP's sizes differed by over a quarter at 17 of 48 sites of Ni and 12 of 44 of Ir, against 4% of all others.", "The gradients are those of the magnetic state, whose order, uneven filling of the orbitals or slight distortion can give a site a gradient or an asymmetry that the structure's symmetry forbids. Where it makes a site's atoms differ, the largest is given. An NQR line leaves out the hyperfine field of that order, which would split it.", "The remaining notes are on the crystal's structure and ground state.", "In our tests on oxides, the gap in r²SCAN with a U missed measured ones by 0.5 eV on average, and was about as often too wide as too narrow.", "r²SCAN+U can choose the wrong magnetic order, or give one to a crystal that really has none.", "With a U, an order of the d orbitals can distort a crystal far more than it really does."], "caution": "The crystal's structure or ground state is in some doubt; see the notes after the results.", "structure": {"cell": {"a": 4.61, "b": 4.672, "c": 5.579, "alpha": 90.05, "beta": 113.81, "gamma": 118.19}, "sites": [["Ni", "1a", 0, 0, 0], ["In", "1g", 0, 0.5, 0.5], ["B", "2i", 0.4955, 0.7519, 0.2261], ["O", "2i", 0.2046, 0.966, 0.7706], ["O", "2i", 0.2102, 0.7757, 0.2311], ["O", "2i", 0.4862, 0.4578, 0.2432]], "relaxed_in": "r²SCAN+U (U = 2.4 eV on Ni)", "starting_structure": "a calculated one from the Alexandria database"}, "values": {"sites": {"Ni": {"Vzz_1e21_V_per_m2": -5.82, "asymmetry": 0.13, "isotope": "61Ni", "quadrupole_coupling_size_MHz": 22.8, "highest_NQR_line_MHz": 11.4}, "In": {"Vzz_1e21_V_per_m2": -8.7, "asymmetry": 0.26, "Vzz_axis": "at 16° to its shortest bond (to O)", "isotope": "115In", "quadrupole_coupling_size_MHz": 162, "highest_NQR_line_MHz": 26.9}, "B": {"Vzz_1e21_V_per_m2": 2.75, "asymmetry": 0.14, "isotope": "11B", "quadrupole_coupling_size_MHz": 2.7, "highest_NQR_line_MHz": 1.36}, "O1": {"Vzz_1e21_V_per_m2": -10.5, "asymmetry": 0.42, "isotope": "17O", "quadrupole_coupling_size_MHz": 6.47, "highest_NQR_line_MHz": 1.88}, "O2": {"Vzz_1e21_V_per_m2": -9.4, "asymmetry": 0.56, "isotope": "17O", "quadrupole_coupling_size_MHz": 5.82, "highest_NQR_line_MHz": 1.66}, "O3": {"Vzz_1e21_V_per_m2": -7.32, "asymmetry": 0.33, "isotope": "17O", "quadrupole_coupling_size_MHz": 4.53, "highest_NQR_line_MHz": 1.33}}}, "ground_state": {"method": "r²SCAN+U", "program": "our DFT code", "energy_above_hull_meV_per_atom": 58, "magnetic_order": "antiferromagnetic"}, "notes_on_the_results": {"notes": ["By Löwdin's projections, In's p orbital along the axis of Vzz holds 0.38 electrons, and the two across it 0.35 each on average. These counts move charge from anions to cations, so they compare only between sites with like neighbours, and to about 0.03 electron. In our tests an imbalance of under 0.2 electron followed the gradient poorly.", "The remaining notes are on the crystal's structure and ground state.", "The crystal's relaxation began in space group R-3 with 10 atoms in the primitive cell, and didn't keep that symmetry.", "The electrons with a U may settle in several states, and this is the lowest that a search found in this cell."]}, "run_times": {"this_property": ["Our DFT code, r²SCAN+U single point with electric field gradients (20 atoms, 256 k-points, spin-polarised): 32 s on 16 vCPUs (AMD EPYC).", "Our DFT code, r²SCAN+U single point (20 atoms, 256 k-points, spin-polarised): 60 s on 16 vCPUs (AMD EPYC).", "Together these used 25 vCPU-minutes."]}}